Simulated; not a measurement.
{"formula": "Hg", "space_group": "Im-3m", "property": "optical response and colour of a metal", "method": {"name": "r²SCAN", "program": "dft", "known_error": "In our tests on 21 metals, its reflectance near 633 nm missed the measured one by 4 percentage points in the median, but by 19 to 28 in copper, TiN and AuAl₂, and in an earlier test by 38 in VN."}, "notes": ["The spectrum is that of independent particles, without local fields or spin–orbit coupling. The free electrons' damping isn't calculated, but taken as 0.1 eV. The transitions between bands are smeared by 0.1 eV, and their lifetimes, which would smooth peaks and dips, are left out.", "A reflectance is a flat surface's at normal incidence, and the colour is that of its mirror reflection in daylight. They and ε are means over polarisations. The film is free-standing and has that mean ε, and the sunlight is AM1.5G. The sphere is far smaller than the wavelength, and a value for a range is a mean over photon energy.", "The lowest plasmon is taken as the first energy at which ε₁ rises through zero with an ε₂ under 2, or under 5 if that zero is sharp. The strongest peak of energy loss can lie far higher."], "values": {"unscreened_plasma_energy_of_free_electrons_eV": 4.98, "lowest_plasmon_eV": 1.07, "interband_onset_eV": 1.34, "width_of_clear_window_above_plasmon_eV": 0.27, "reflectance_percent": {"450 nm": 62, "550 nm": 57, "633 nm": 54, "650 nm": 54}, "permittivity_at_633_nm": {"ε1": 13, "ε2": 28}, "interband_ε2": {"0.5 eV": 0.0, "0.75 eV": 0.0, "1 eV": 0.0, "1.25 eV": 0.12, "1.5 eV": 9.7, "2 eV": 28, "3 eV": 20, "5 eV": 2.5}, "colour_CIELAB": {"L*": 80, "a*": 0, "b*": -5, "C*": 5}, "sunlight_absorbed_by_an_opaque_piece_percent": 44, "daylight_through_a_10_nm_film_percent": 14, "absorption_of_a_small_sphere_in_water_um2_per_um3": {"400 to 700 nm": 8.9, "700 to 1350 nm": 6.6}, "mean_interband_ε2_from_800_to_2500_nm": 1.3}, "structure": {"cell": {"a": 3.78}, "sites": [["Hg", "2a", 0, 0, 0]], "relaxed_in": "r²SCAN", "starting_structure": "a calculated one from the Materials Project"}, "ground_state": {"method": "r²SCAN", "program": "dft", "energy_above_hull_meV_per_atom": 0, "magnetic_order": "none"}, "notes_on_the_results": {"notes": ["With the transitions between bands, the lowest plasmon lies at 1.07 eV, where the mean ε₁ rises through zero and ε₂, with the free electrons' part, is 2.0. With such a loss a zero counts only if its width is under a fifth of its energy, and this one's width is 0.07 eV, which depends on the assumed damping.", "Up to 8 eV, the mean ε₂ of the transitions between bands has a local peak of 30 at 2.4 eV. It first reaches 1 at 1.34 eV. It stays under 1 from the plasmon up to 1.34 eV, which is a clear window of 0.27 eV.", "Between 0.5 and 5 eV, a small sphere of it in water absorbs with its most prominent peak at 1.01 eV, where its cross-section for each volume is 44 μm² per μm³ and ε is −3.2 + 2.4i. By 5 eV that cross-section has risen further, to 216. The sphere's plasmon needs ε₁ near −3.5 and a small ε₂.", "The remaining notes are on the crystal's structure and ground state.", "The crystal's relaxation began in space group P-1 with 3 atoms in the primitive cell, and ended within 0.03 Å of the higher symmetry of space group Im-3m."]}, "run_times": {"this_property": ["r²SCAN single point with independent-particle optics (1 atom, 13×13×13 k-mesh, 9 empty bands): 13 s on 4 vCPUs (AMD EPYC)."]}}